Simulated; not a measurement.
{"fragment": "Si2H6", "formula": "Si2H6", "covered_by": "O*, 9 in the cell, or 8.0 a nm²", "face": "Mo(110)", "about": "Part of a network of reactions for the thermal atomic layer deposition of Mo on itself. The slab was cut from the crystal at rev-vdW-DF2's lattice (a = 3.149 Å), and is 6.7 Å thick, with its lowest 50% of atoms held. In rev-vdW-DF2's tests of this slab with Cl, CO and an adatom, a finer k-mesh than the energies' moved an energy of adsorption by up to 0.03 eV (1.5%), a wider cell (where the site was the same) by 0.02 eV (0.8%), and more held layers by 0.02 eV (0.9%), where the percentages are of those energies' mean size. ", "method": "Plane-wave PAW DFT in our DFT code. rev-vdW-DF2 made the structures and vibrations, from starts that learned potentials proposed, and r²SCAN+rVV10, optB88-vdW and RPBE are single points on those structures. optB88-vdW is close kin to rev-vdW-DF2, so their agreement shows little. RPBE has no dispersion, so it binds large fragments too weakly, to the slab and to each other. A star marks what is adsorbed. Energies are electronic, with no zero-point energy unless they say so. PET-MAD ran with D3 dispersion. The slab is Mo64, with its lowest 32 atoms held, in a cell of 1.12 nm² by 25 Å, with a dipole correction. Its k-mesh is 2×2 shifted for structures and 3×3 for energies, which are extrapolated from a Gaussian smearing of 0.2 eV. Each energy had a search for lower electronic states. rev-vdW-DF2's also tested for a magnet, and the other methods have spin only where it found one. In a bond or a structure the slab's atoms are marked (s) and the layer's (l), and z is from the slab's highest atom under the layer alone. Atoms count as bonded within 1.22 times the sum of their covalent radii plus 0.1 Å, and hollows of different stacking aren't told apart. Wavenumbers are with the slab held still, so by the reduced mass the stretch of a bond to one of its atoms is too low, by up to about half where that atom is much the lighter. The layer is held still too, so the stretch of a heavy atom's bond to one of its light atoms can be several times too low. The layer's copies are spectators, and whatever the equation names is added to them. Every structure has that same count, which stay whole on the slab but are arranged anew, and its energy is taken against the layer alone, as its own search arranged it, which needn't be the lowest way. What is added can squeeze the spectators into the rest of a small cell, which can cost more than on a wide face at this coverage. Only a metal atom that is added, bare or in a complex, may bond to spectators, and not if one of its ligands is their like. Any other bond to one counts as another species, and so as another step. Whether such a layer would form, or last at a process's temperature, isn't tested here.", "the_layer_alone_in_rev-vdW-DF2": {"copies_by_their_bonds": {"O to 3 Mo": 9}}, "known_errors": ["Against 9 binding energies of H, O and small molecules on Ru, Rh and Ir, derived from measurements, the mean absolute error was 0.33 eV (29% of the mean size) in rev-vdW-DF2, 0.49 (43%) in r²SCAN+rVV10, 0.33 (29%) in optB88-vdW and 0.29 (25%) in RPBE. In rev-vdW-DF2, all of them were too strong. RPBE's error is mostly that of NH₃ and two alkanes, which it binds too weakly or not at all. In rev-vdW-DF2, 7 differences between them of over 0.2 eV (0.61 on average) were 25% off, and 100% had the right sign. So rev-vdW-DF2 missed our pass mark (0.2 eV and 25%, with differences under 50% off and 85% right in sign). Trends between faces are barely tested. No measured case had a halogen, a precursor or a large ligand, or was on Mo or a compound.", "That check is of clean faces. Among spectators only two values were checked, water's binding among O on Ru and CO's barrier to burning among O on Rh (with 0.44 of a layer, against the measured 0.5), and the mean absolute error was 0.18 eV (20% of the mean size) in rev-vdW-DF2, 0.33 (37%) in r²SCAN+rVV10, 0.18 (21%) in optB88-vdW and 0.27 (30%) in RPBE. These are too few for a pass.", "A lower arrangement may exist. A fragment that is no step's reactant has seldom had such a start.", "Of 161 random states and tops on covered faces, a search twice as long from another seed found one lower by over 0.1 eV for 29 (18%), by 1.12 eV at most, and only a higher one for 25. It found one for 1 of the 2 that had none.", "In 14 random cases with no spin in the narrower cells, VASP's r²SCAN+rVV10 gave the saddles' heights over their two ends within 0.008 eV of this program's on average (1.0% of their mean size), and 0.04 eV at worst."], "search": "The learned potential PET-MAD relaxed 56 starts, and then 32 changes to the lowest. The starts brought the free molecule down onto the layer or into a hole in it, so a lower form may lie behind a barrier. Some were set aside, as it broke up (33 starts). Another learned potential relaxed the lowest again. DFT relaxed 6 of the proposed structures. The given state is from one that was taken from the path of a step.", "reaction": "Si2H6(g) → Si2H6*", "entrance": "PET-MAD pressed the molecule through the layer onto the slab and lifted it off in several ways, and DFT relaxed only the highest point of the lowest one or two, with the height of its centre held and springs that keep its bonds from stretching far, which can raise it. A point whose layer then moved by over 0.8 Å is passed over, so the easiest way in may be lower. It lay 2.7 Å from the slab, and at -0.31 eV against the free molecule in rev-vdW-DF2. So no clear barrier over the gas was seen, but the potential may hide one further in.", "in_rev-vdW-DF2": {"bonded": "Si to 3 Mo (×2); H to 1 Mo (×4)", "bonds_to_the_slab_Å": {"Si1–Mo(s)": [2.51, 2.54, 2.71], "H2–Mo(s)": [1.88], "H4–Mo(s)": [1.95], "Si5–Mo(s)": [2.49, 2.52, 2.72], "H6–Mo(s)": [1.85], "H8–Mo(s)": [1.9]}, "own_bonds_Å": {"Si1–H2": 1.67, "Si1–H3": 1.49, "Si1–H4": 1.6, "Si1–Si5": 2.86, "Si5–H6": 1.73, "Si5–H7": 1.49, "Si5–H8": 1.61}, "bader_charge_e": -0.66, "bader_charges_e": {"Si1": 1.4, "H2": -0.55, "H3": -0.6, "H4": -0.57, "Si5": 1.32, "H6": -0.5, "H7": -0.59, "H8": -0.57}, "work_function_eV": {"the_layer_alone": 5.43, "with_it": 5.35}, "wavenumbers_cm-1": "171 178 198 246 319 330 368 380 505 526 541 567 584 619 967 1170 1220 1298 1433 1469 1610 1619 2133 2144", "to_the_nearest_spectators_Å": ["H8–O(l) 2.28", "H4–O(l) 2.33", "H2–O(l) 2.62"]}, "notes": ["On the clean face it relaxed to SiH3SiH2* + H*."], "doubts": ["Some of these results are doubtful; see the notes after them."], "notes_on_the_results": {"doubts": ["In rev-vdW-DF2 2 of 6 starts of Si2H6* didn't stay as they were. The lowest of those became SiH3SiH2* + H*, 0.58 eV above the given state, which may be short-lived.", "On PET-MAD 33 of 56 starts of Si2H6* broke up, so it may split where it reaches the slab, as most of those starts put it in a ready hole in the layer. Its state is only the lowest that stayed whole."]}, "run_times": ["a search for a fragment's layers with the learned potential PET-MAD (89 atoms): 1,288 s on 16 vCPUs (AMD EPYC).", "anneals by molecular dynamics, and relaxations with a learned potential, and not DFT (73 atoms): 126 s on one shared H100.", "relaxations with a learned potential, and not DFT, 2 runs (73 to 81 atoms): 1 to 2 s each on one shared H100.", "rev-vdW-DF2 relaxation of a slab in our DFT code, 11 runs (73 to 81 atoms): 36 to 482 s each on 16 vCPUs (AMD EPYC, Intel Xeon).", "rev-vdW-DF2 single point on a slab in our DFT code, with a search for lower electronic states, 7 runs (73 to 81 atoms): 22 to 490 s each on 16 vCPUs (AMD EPYC).", "a search for a fragment's poses with the learned potential PET-MAD (72 atoms): 119 s on 16 vCPUs (AMD EPYC).", "a search for a fragment's poses among spectators with the learned potential PET-MAD (81 atoms): 454 s on 16 vCPUs (Intel Xeon).", "r²SCAN+rVV10 single point on a slab in our DFT code, with a search for lower electronic states, 4 runs (73 to 81 atoms): 98 to 316 s each on 16 vCPUs (AMD EPYC, Intel Xeon).", "optB88-vdW single point on a slab in our DFT code, with a search for lower electronic states, 4 runs (73 to 81 atoms): 52 to 154 s each on 16 vCPUs (AMD EPYC, Intel Xeon).", "RPBE single point on a slab in our DFT code, with a search for lower electronic states, 4 runs (73 to 81 atoms): 38 to 51 s each on 16 vCPUs (AMD EPYC).", "rev-vdW-DF2 force constants of an adsorbate by finite differences in our DFT code, 2 runs (81 atoms): 502 to 1,183 s each on 16 vCPUs (Intel Xeon).", "rev-vdW-DF2 relaxation with a molecule's height held in our DFT code, with the learned potential PET-MAD choosing the steps, 2 runs (81 atoms): 121 to 190 s each on 16 vCPUs (AMD EPYC, Intel Xeon)."]}